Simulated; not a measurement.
{"subject": "Si₃Ge with Al on 0.694% of the Si sites (2.5×10²⁰ cm⁻³)", "series": ["Dopants on 0.694% of the Si sites of Si₃Ge (2.5×10²⁰ cm⁻³)", "Al on Si in Si₃Ge"], "host": {"name": "Si₃Ge", "space_group": "P-4m2", "conventional_vectors_ang": {"a": [0.0, -3.886, 0.0], "b": [3.886, 0.0, 0.0], "c": [0.0, 0.0, 5.493]}, "about": "Its lattice was relaxed beforehand in our DFT code, with r²SCAN. It's an ordered model of an alloy whose real crystals are usually disordered.", "conduction_edge_at": "M", "valence_edge_at": "Γ"}, "cell": {"about": "One neutral dopant in a periodic cell with the undoped lattice, so the dopants form an ordered array, all of them substitutional, with no pairs, clusters or compensating defects. It doesn't show whether so much can be dissolved, or how much of it would be active in a real sample. In particular, one neutral dopant can't form a negative DX centre by taking another's electron.", "formula": "Ge48Si143Al", "nearest_dopants_apart_ang": 15.5, "vectors_ang": [[15.542, 0.0, 0.0], [0.0, 15.542, 0.0], [0.0, 0.0, 16.478]]}, "structure": {"method": "r²SCAN in VASP 6.6.1 (our patched build), on a k-mesh of 3×3×3, through Γ, with our own optimiser. PBEsol first relaxed 12 starts with no symmetry in a cell of 64 atoms: the dopant on each of the 2 distinct sites, and on the best one or two, with its neighbours moved out or in, with a bond broken in either of two ways, and shaken. r²SCAN then relaxed the lowest few there, each with the symmetry that it nearly had, and the best once more with no symmetry and a bond stretched. The lowest, and up to three others that might be lower at this concentration, were then relaxed in this cell. A form with less symmetry is taken only if it's lower by about 0.03 eV. In r²SCAN, a dopant whose valence differs from the replaced atom's began with a moment, and unless one is given lost it, or was lower without it. A hybrid's own relaxation, which wasn't run, might trap a carrier that this leaves free.", "site": "Si 2g, beside 2 Si and 2 Ge", "point_group": "mm2", "keeps_the_site's_symmetry": true, "dopant's_move_ang": 0.01, "bonds_ang": ["Si 2.421", "Si 2.421", "Ge 2.436", "Ge 2.436"], "the_replaced_atom's_bonds_ang": ["Si 2.362", "Si 2.362", "Ge 2.396", "Ge 2.396"], "atoms_near_the_dopant_ang": ["Al 0.000 0.000 0.000", "Si 1.996 0.000 1.370", "Si -1.996 0.000 1.370", "Ge 0.000 -1.965 -1.440", "Ge 0.000 1.965 -1.440", "Si 1.964 -1.939 2.690", "Si 1.964 1.939 2.690", "Si -1.964 -1.939 2.690", "Si -1.964 1.939 2.690", "Si 0.000 3.885 -0.027", "Si 0.000 -3.886 -0.027", "Si 3.899 0.000 0.004", "Si -3.899 0.000 0.004", "Si 1.937 -1.960 -2.825", "Si 1.937 1.960 -2.825", "Si -1.937 -1.960 -2.825", "Si -1.937 1.960 -2.825"], "other_forms": [{"energy_over_it_eV": 0.18, "site": "Si 1c, beside 4 Si", "point_group": "-42m", "keeps_the_site's_symmetry": true, "dopant's_move_ang": 0.0, "bonds_ang": ["Si 2.418", "Si 2.418", "Si 2.418", "Si 2.418"]}], "notes": ["Another site or form lies close, and the other methods might prefer it."]}, "lattice_strain": {"method": "r²SCAN in VASP 6.6.1 (our patched build): the doped cell's stress, less the undoped cell's and corrected for the plane waves' cutoff and the forces left on its atoms, over the host's stiffness. This is the strain that would free the cell, to first order, averaged over the dopant's orientations. It includes the free carriers' own effect. The bands below are at the undoped lattice, and the gap's further change is the undoped host's under this strain, in r²SCAN.", "known_error": "Against measured lattices, for 17 dopants in Si, Ge, diamond, GaAs, GaSb and two oxides, the median error in the strain over the dopants' density was 0.25 Å³, or 9%, with every sign right, which passed our check. In those oxides, Nb's in SrTiO₃ was 1% too large, and Sn's in In₂O₃ 37% too small. It has no layered host.", "mean_linear_strain_percent": 0.041, "by_axis_percent": {"across c": 0.022, "along c": 0.08}, "linear_strain_over_the_dopants'_density_ang3": 1.65, "gap's_further_change_eV": -0.001}, "bands": {"method": "Each method is a self-consistent run in VASP 6.6.1 (our patched build) on the structure above, with a Gaussian smearing of 0.08 eV and no spin–orbit coupling. Our own script unfolds its orbitals by projecting them on the host's Bloch states. A doped cell's band edge is where most of the weight of the host's edge state has gone, so the dopant's own states may lie in the gap beyond it. Where the dopant splits degenerate states, an edge or valley is the mean of those that fold onto one k-point of the cell. Changes are from the same cell with no dopant, and an edge's own shift is against the mean potential at the cores of the host's atoms beyond the dopant's neighbours. A share on an atom is that of the weight within all the atoms' spheres. Carriers count as free where over half of their orbital (or 35%, if that gives a whole number of them) lies on the host's few states nearest the edge, or nearly all on its nearest dozen, and the edge itself holds some. Two filled orbitals that share one such state evenly count as one. The plane waves reach 330 eV, with the PAW files Al_GW, Ge_GW and Si_GW. The undoped host's Fermi surface for that many carriers comes from fine k-meshes of its primitive cell, in the same method, at 0 K, and gives the rigid bands' values. The unfolded band's shift and slope at 4 pairs of k-points then give the values with the dopant, and those with the same carriers in a uniform background in its place. Those points lie away from the array's Bragg planes, on HSE06's surface for the nearest of 0.5, 1, 2 or 3 carriers in the cell. An ordered array also slows an orbital just by mixing in the host's states that it folds nearby, as a random alloy wouldn't. So the slope is divided by that which the same mixture of up to 14 of the nearest would have in the rigid bands. The Fermi level and the edges keep the array's repulsion between those states, except among nearly level ones, whose mean is taken. The optical mass is ne²/ε₀ωp², with ωp unscreened, so a measured plasma edge lies lower by about √ε∞. It has no enhancement by phonons. None of these functionals has the carriers' dynamical screening, which narrows a real doped crystal's gap, and only the hybrid has part of their exchange. The array folds host states near the valence edge onto each other, and the dopant's self-consistent potential mixes them. The scattering potential is the root-mean-square matrix element between those that first become nearly level, about 0.08 eV from the edge and 0.40 Å⁻¹ apart, times the cell's volume. Where a second band is nearly level at the same wavevector, the mean includes the element with it too, which may be zero by symmetry. In the Born approximation the rate of scattering between them goes as its square. It isn't a mobility, and says nothing of scattering between other states. It's left out where the dopant mixes them strongly with further levels.", "known_error": "The masses missed our check against measured plasma energies: for 10 pairs of host and dopant, HSE06's median error was 32%, and the meta-GGAs' 19 to 34%. In HSE06, Mo in In₂O₃ got no mass, and counts as a miss. P in Ge was within 1%, Sn in In₂O₃ about 10% too light, C in GaAs 45% too heavy, and Nb in SrTiO₃ 65% too light. Two labs' masses for Al in ZnO themselves differ by a factor of 1.8. The rise of the absorption edge, or of the Fermi level over the valence edge, missed our check: for 10 donors in oxides and GaN, HSE06's was always above the measured one, by a median of 0.24 eV, or 82%, and the meta-GGAs' by 0.23 to 0.29 eV. It had the right order in 39 of the 41 pairs of one lab's samples that differ by over 0.05 eV. The gap's narrowing by carriers missed our check: for Si in β-Ga₂O₃ and Zn in GaAs, HSE06 gave only about 12% of that inferred from measurements, and the meta-GGAs about 5%. In our tests on F in ZnO and Al in Si, a cutoff of 620 eV with finer grids moved the meta-GGAs' change of gap, Fermi level and mass by at most 1%. For Al in 54 atoms of Si, a finer k-mesh moved HSE06's by 3%, 1% and under 1%. The array's shape matters. For 147 dopants in two shapes of cell, scaled to one concentration, r²SCAN's change of gap differed by a median of 0.012 eV (28% of it), and for one in ten by over 0.04 eV, or more than its own size. Between two shapes of cell, for 120 donors and acceptors in r²SCAN, the dopant's effect on the Fermi level differed by a median of 0.006 eV (2% of its depth), and for one in ten by over 0.04 eV (9%). Its effect on the mass differed by under 4% of the mass for nine in ten.", "r²SCAN, a meta-GGA": {"k_mesh": "3×3×3, through Γ", "spin": "It was run without spin.", "outcome": "Each dopant gives 1 free hole to the host's valence band, or 2.5×10²⁰ cm⁻³.", "undoped_gap_eV": 0.553, "gap_change_eV": -0.037, "conduction_edge": {"shift_eV": 0.018, "weight_kept_percent": 99, "on_the_dopant_percent": 0.3}, "valence_edge": {"shift_eV": 0.055, "weight_kept_percent": 92, "on_the_dopant_percent": 1.4}, "next_valleys": [{"band": "conduction", "at": "0.33 of the way from Γ to Z", "from_the_edge_when_undoped_eV": 0.189, "change_eV": -0.002}], "free_holes": {"with_the_dopant": {"fermi_level_below_the_valence_edge_eV": 0.153, "fermi_level_below_the_conduction_edge_eV": 0.669, "optical_mass_in_electron_masses": 0.318, "unscreened_plasma_energy_eV": 1.04}, "undoped_in_a_uniform_background": {"gap_change_eV": 0.005, "fermi_level_below_the_valence_edge_eV": 0.147, "optical_mass_in_electron_masses": 0.311, "unscreened_plasma_energy_eV": 1.06}, "undoped_with_rigid_bands": {"fermi_level_below_the_valence_edge_eV": 0.147, "optical_mass_in_electron_masses": 0.311, "optical_mass_by_axis": {"across c": 0.312, "along c": 0.308}, "unscreened_plasma_energy_eV": 1.06, "states_at_the_fermi_level_per_eV_cm3": 2.9e+21}, "rigid_bands'_change_with_spin_orbit_coupling": {"fermi_level's_depth_eV": 0.035, "optical_mass_percent": 12}}, "band_at_the_fermi_surface": {"slope_over_the_undoped_band's": 0.98, "at_each_pair_of_k_points": [0.97, 0.98, 0.98, 0.98], "with_only_the_seven_nearest_put_down_to_the_array": 0.97, "with_the_array's_own_slowing": 0.95, "weight_kept_percent": 94, "on_the_dopant_percent": 1.3, "mostly_in_its_shell": "p", "on_the_replaced_atom_when_undoped_percent": 0.5}, "scattering_potential_for_holes_eV_ang3": 200.0}, "TASK, a meta-GGA made for band gaps": {"k_mesh": "3×3×3, through Γ", "spin": "It was run without spin.", "outcome": "Each dopant gives 1 free hole to the host's valence band, or 2.5×10²⁰ cm⁻³.", "undoped_gap_eV": 0.756, "gap_change_eV": -0.039, "conduction_edge": {"shift_eV": 0.019, "weight_kept_percent": 99, "on_the_dopant_percent": 0.3}, "valence_edge": {"shift_eV": 0.058, "weight_kept_percent": 93, "on_the_dopant_percent": 1.3}, "next_valleys": [{"band": "conduction", "at": "0.33 of the way from Γ to Z", "from_the_edge_when_undoped_eV": 0.254, "change_eV": -0.003}], "free_holes": {"with_the_dopant": {"fermi_level_below_the_valence_edge_eV": 0.17, "fermi_level_below_the_conduction_edge_eV": 0.887, "optical_mass_in_electron_masses": 0.287, "unscreened_plasma_energy_eV": 1.1}, "undoped_in_a_uniform_background": {"gap_change_eV": 0.006, "fermi_level_below_the_valence_edge_eV": 0.164, "optical_mass_in_electron_masses": 0.281, "unscreened_plasma_energy_eV": 1.11}, "undoped_with_rigid_bands": {"fermi_level_below_the_valence_edge_eV": 0.164, "optical_mass_in_electron_masses": 0.281, "optical_mass_by_axis": {"across c": 0.282, "along c": 0.279}, "unscreened_plasma_energy_eV": 1.11, "states_at_the_fermi_level_per_eV_cm3": 2.6e+21}}, "band_at_the_fermi_surface": {"slope_over_the_undoped_band's": 0.98, "at_each_pair_of_k_points": [0.97, 0.98, 0.98, 0.98], "with_only_the_seven_nearest_put_down_to_the_array": 0.97, "with_the_array's_own_slowing": 0.95, "weight_kept_percent": 94, "on_the_dopant_percent": 1.2, "mostly_in_its_shell": "p", "on_the_replaced_atom_when_undoped_percent": 0.5}, "scattering_potential_for_holes_eV_ang3": 210.0}, "LAK, a meta-GGA made for gaps and bonding": {"k_mesh": "3×3×3, through Γ", "spin": "It was run without spin.", "outcome": "Each dopant gives 1 free hole to the host's valence band, or 2.5×10²⁰ cm⁻³.", "undoped_gap_eV": 0.929, "gap_change_eV": -0.044, "conduction_edge": {"shift_eV": 0.018, "weight_kept_percent": 99, "on_the_dopant_percent": 0.3}, "valence_edge": {"shift_eV": 0.062, "weight_kept_percent": 91, "on_the_dopant_percent": 1.8, "split_between": [{"shift_eV": -0.254, "weight_percent": 7}, {"shift_eV": 0.062, "weight_percent": 91}]}, "next_valleys": [{"band": "conduction", "at": "0.33 of the way from Γ to Z", "from_the_edge_when_undoped_eV": 0.156, "change_eV": -0.003}], "free_holes": {"with_the_dopant": {"fermi_level_below_the_valence_edge_eV": 0.15, "fermi_level_below_the_conduction_edge_eV": 1.035, "optical_mass_in_electron_masses": 0.334, "unscreened_plasma_energy_eV": 1.02}, "undoped_in_a_uniform_background": {"gap_change_eV": 0.005, "fermi_level_below_the_valence_edge_eV": 0.143, "optical_mass_in_electron_masses": 0.325, "unscreened_plasma_energy_eV": 1.03}, "undoped_with_rigid_bands": {"fermi_level_below_the_valence_edge_eV": 0.143, "optical_mass_in_electron_masses": 0.324, "optical_mass_by_axis": {"across c": 0.325, "along c": 0.324}, "unscreened_plasma_energy_eV": 1.03, "states_at_the_fermi_level_per_eV_cm3": 2.9e+21}}, "band_at_the_fermi_surface": {"slope_over_the_undoped_band's": 0.97, "at_each_pair_of_k_points": [0.96, 0.97, 0.98, 0.97], "with_only_the_seven_nearest_put_down_to_the_array": 0.96, "with_the_array's_own_slowing": 0.93, "weight_kept_percent": 92, "on_the_dopant_percent": 1.6, "mostly_in_its_shell": "p", "on_the_replaced_atom_when_undoped_percent": 0.5}, "scattering_potential_for_holes_eV_ang3": 220.0}, "no_result": {"HSE06": "It wasn't run in this cell."}, "agreement": "The methods agree on the number of free carriers. At the undoped lattice the gap narrows in r²SCAN, TASK and LAK. Against the rigid bands', the optical mass changes by no more than 8% in r²SCAN, TASK and LAK."}, "run_times": ["PBEsol relaxation of a doped cell in VASP, 12 runs (64 atoms): 230 to 423 s each on 8 vCPUs (AMD EPYC, Intel Xeon).", "r²SCAN relaxation of a doped cell in VASP, 4 runs (64 to 192 atoms): 301 to 2,625 s each on 32 vCPUs (AMD EPYC, Intel Xeon).", "r²SCAN relaxation of a doped cell in VASP (64 atoms): 480 s on 16 vCPUs (AMD EPYC).", "r²SCAN bands of the doped cell in VASP (192 atoms): 3,363 s on 32 vCPUs (Intel Xeon).", "r²SCAN bands of the undoped cell in VASP (192 atoms): 2,748 s on 32 vCPUs (AMD EPYC).", "r²SCAN bands of the undoped cell with carriers in a uniform background in VASP (192 atoms): 2,276 s on 32 vCPUs (AMD EPYC).", "TASK bands of the doped cell in VASP (192 atoms): 1,994 s on 32 vCPUs (AMD EPYC).", "TASK bands of the undoped cell in VASP (192 atoms): 1,279 s on 32 vCPUs (AMD EPYC).", "TASK bands of the undoped cell with carriers in a uniform background in VASP (192 atoms): 2,260 s on 32 vCPUs (Intel Xeon).", "LAK bands of the doped cell in VASP (192 atoms): 3,239 s on 32 vCPUs (AMD EPYC).", "LAK bands of the undoped cell in VASP (192 atoms): 1,451 s on 32 vCPUs (AMD EPYC).", "LAK bands of the undoped cell with carriers in a uniform background in VASP (192 atoms): 2,522 s on 32 vCPUs (AMD EPYC).", "r²SCAN stress of the doped cell in VASP (192 atoms): 4,160 s on 32 vCPUs (AMD EPYC).", "r²SCAN stress of the undoped cell in VASP (192 atoms): 2,603 s on 32 vCPUs (AMD EPYC)."]}